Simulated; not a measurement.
{"formula": "NbOsB", "space_group": "Pbam", "property": "relaxed structure and formation energy", "method": {"name": "r²SCAN", "program": "dft", "known_error": "On alloys and other crystals with few anions or none in our tests, it missed measured formation enthalpies by 0.05 eV per atom and volumes by 1.5% on average. Its competing phases and elements may have used any of our builds. Put on one zero, their energies agreed within 0.13 meV per atom in nine of ten, but about one magnetic run in fifty ended in another state."}, "notes": ["A learned potential took the relaxation's first steps, and DFT finished it. No distortion of lower symmetry was looked for, except any that an order of spins or orbitals brings, so the crystal may be unstable against one.", "The values with spin–orbit coupling rest on a further run, with no atom moved. All the others leave it out.", "The hull is built from a list of measured and predicted phases of these elements, in the same method. Most of those were relaxed by a learned potential and then loosely by DFT, which in a few left the potential's cell as it was.", "In our tests the cohesive energies of 22 transition metals missed by 0.4 eV per atom on average, and a compound carries its elements' errors in proportion.", "The states at the Fermi level are averaged over about 0.1 eV.", "A label such as Nb1 counts that element's sites, in the structure's order.", "The formation energy is relative to bcc Nb, hcp Os and α-rhombohedral B."], "values": {"formation_energy_eV_per_atom": -0.591, "energy_above_hull_meV_per_atom": 0, "cohesive_energy_eV_per_atom": 7.51, "band_gap_eV": 0.0, "states_at_fermi_level_per_eV_per_atom": 0.33, "unenhanced_sommerfeld_coefficient_mJ_per_K2_per_mol_of_atoms": 0.78, "density_g_per_cm3": 13.25, "volume_Å3_per_atom": 12.28, "magnetic_order": "none", "formation_energy_with_spin_orbit_eV_per_atom": -0.581, "band_gap_with_spin_orbit_eV": 0.0, "states_at_fermi_level_with_spin_orbit_per_eV_per_atom": 0.34, "dimensions_of_bonding": 3, "is_polar": false, "nearest_neighbours_Å": {"B–B": 1.87, "Os–B": 2.22, "Nb–B": 2.32}, "neighbours": {"Nb1": "6 B (2 at 2.32 and 4 at 2.38 Å), 4 Os (2 at 2.74 and 2 at 2.75 Å) and 6 Nb at 2.98 to 3.19 Å", "Nb2": "4 B (2 at 2.43 and 2 at 2.75 Å, the nearest two 79° apart), 8 Os at 2.78 to 2.91 Å and 4 Nb (2 at 3.09, 1 at 3.19 and 1 at 3.27 Å)", "Nb3": "5 B (2 at 2.35, 2 at 2.36 and 1 at 2.70 Å), 6 Os (2 at 2.76, 2 at 2.79 and 2 at 2.87 Å) and 5 Nb at 3.01 to 3.27 Å", "Os1 and Os3": "3 B at 2.22 to 2.47 Å, 6 Nb at 2.75 to 2.88 Å and 5 Os at 2.75 to 3.09 Å", "Os2": "3 B (2 at 2.22 and 1 at 2.57 Å, the nearest two 88° apart), 6 Nb (2 at 2.74, 2 at 2.80 and 2 at 2.91 Å) and 5 Os at 2.75 to 3.09 Å", "B1": "6 Os (4 at 2.22 and 2 at 2.24 Å) and 3 Nb (1 at 2.70 and 2 at 2.75 Å)", "B2": "2 B at 1.87 and 1.91 Å (120° apart), 6 Nb (2 at 2.32, 2 at 2.35 and 2 at 2.38 Å) and 1 Os at 2.47 Å", "B3": "1 B at 1.87 Å, 6 Nb (2 at 2.36, 2 at 2.38 and 2 at 2.43 Å) and 2 Os at 2.44 and 2.57 Å"}, "lowest_mixture_of_other_formulas": [{"formula": "NbB", "space_group": "Cmcm", "share_of_atoms": 0.667, "formation_energy_eV_per_atom": -0.851, "structure_is_from": "the Materials Project"}, {"formula": "Os", "share_of_atoms": 0.333}], "energy_above_that_mixture_meV_per_atom": -24}, "structure": {"cell": {"a": 9.066, "b": 15.762, "c": 3.095}, "sites": [["Nb", "4g", 0.0151, 0.094, 0], ["Nb", "4g", 0.1876, 0.7028, 0], ["Nb", "4g", 0.1998, 0.4956, 0], ["Os", "4h", 0.0161, 0.5945, 0.5], ["Os", "4h", 0.0611, 0.2347, 0.5], ["Os", "4h", 0.22, 0.8556, 0.5], ["B", "4g", 0.1092, 0.3323, 0], ["B", "4h", 0.105, 0.9977, 0.5], ["B", "4h", 0.215, 0.0978, 0.5]], "relaxed_in": "r²SCAN", "before_relaxation": {"source": "a calculated one from the Materials Project", "space_group": "Pbam", "cell": {"a": 9.11, "b": 15.847, "c": 3.116}, "sites": [["Nb", "4g", 0.0165, 0.0934, 0], ["Nb", "4g", 0.1868, 0.7026, 0], ["Nb", "4g", 0.1991, 0.4958, 0], ["Os", "4h", 0.0152, 0.5942, 0.5], ["Os", "4h", 0.0616, 0.2348, 0.5], ["Os", "4h", 0.2186, 0.8555, 0.5], ["B", "4g", 0.1108, 0.3324, 0], ["B", "4h", 0.1071, 0.9968, 0.5], ["B", "4h", 0.2156, 0.0982, 0.5]]}}, "notes_on_the_results": {"notes": ["Learned potentials relaxed some other structures of this formula and put them higher, and DFT didn't calculate them. The nearest is in space group P-62m, and is estimated to lie about 85 meV per atom higher.", "The relaxed crystal is itself among the listed phases, one from the Materials Project, and the Materials Project or the COD lists a sample in its space group.", "No lower state came from starting with parallel spins."]}, "run_times": {"relaxation_and_ground_state": ["The learned potential PET-MAD, first guess at the structure, which DFT may not use (36 atoms): 12 s on 4 vCPUs (AMD EPYC).", "r²SCAN single point, 5 runs (36 atoms): from 33 s (84 k-points, light settings) to 1.7 min (84 k-points, spin-polarised, light settings) on 4 vCPUs, summing to 5.5 min.", "r²SCAN relaxation (36 atoms, 96 k-points, 6 steps): 4 s on one H100 GPU.", "r²SCAN single point with band energies (36 atoms, 108 k-points, bands at 126 k-points): 1.7 min on 4 vCPUs (AMD EPYC 9R45).", "r²SCAN single point with density of states (36 atoms, 40 k-points, 320-point k-mesh for the density of states): 69 s on 4 vCPUs (Intel Xeon 6975P-C).", "r²SCAN+SOC single point with density of states (36 atoms, 40 k-points, 320-point k-mesh for the density of states): 96 s on 16 vCPUs (AMD EPYC).", "Together these used 60 vCPU-minutes and 4 s of an H100."]}}